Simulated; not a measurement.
{"film": "amorphous Ga–Zn oxide (Ga:Zn = 1:1)", "defect": "one added H", "method": "Plane-wave PAW DFT in VASP 6.6.1, with the potentials In_d, Ga_d_GW, Zn, O and H, at 450 eV, in a periodic amorphous cell of about 72 metal atoms, made self-consistent at the one k-point (¼, ¼, ¼). Each run begins with a rough one in PBEsol, which in a charged cell gives a BRMIX warning, as it starts from neutral atoms. Every run is a single point at a structure that r²SCAN relaxed in our DFT code, in a cell that a learned potential had quenched. A defect's structure is a minimum from a search about one site. It needn't be the lowest there, nor its charge the stable one. The cell has one defect for about 100 O, and a uniform background cancels any charge. Its O are matched to the perfect film's by the least movement, which also names any vacant site, and a distance from the defect is from the nearest of that site and its H. r²SCAN and LAK are meta-GGAs, and HSE06 is a screened hybrid. A shift is a core electron's binding energy, as XPS sees it, less its element's mean in the perfect cell. An initial-state shift has no hole, and is that of the depth of r²SCAN's 1s level, for the metals too. A shift with the hole comes from the cost in total energy of taking an electron from one atom's O 1s, In 3d, Ga 2p or Zn 2p shell and out of the cell, while the valence electrons relax, without spin, and the atoms and the other core electrons are held. That cost less the 1s level's depth is set against its mean over eight O, or two atoms of that metal, drawn at random from the perfect cell, and the difference is added to the initial-state shift. A defect's cell is aligned with the perfect one on the levels of the half of the atoms that lie furthest from the defect. The atoms described are any hydroxyl's O, the nearest metal to any H on metal and, where electrons are trapped, the nearby metal or pair of metals whose spheres gain most s electrons in r²SCAN. Beside an H, those must also match the metals that hold the electrons in our DFT code. If that leaves no O or no metal, the most changed one is added, which is that within 4 Å whose 1s level the defect moves most, up or down. In, Ga and Zn count as bonded to O within 2.65, 2.35 and 2.5 Å, and to H within 2.45, 2.2 and 2.25, and H to O within 1.3.", "film's_making": "The film is modelled by 8 cubic, periodic and stoichiometric cells of 162 atoms, with no surface and no hydrogen of their own. A learned potential cooled each from a melt, at 10 K/ps from 1,900 to 700 K, at no pressure. r²SCAN relaxed the cells to zero pressure, though a cube keeps a shear stress of about 1 GPa, and aged them: it put a vacancy (neutral, and +2) or a proton at each O, or a hydride beside each metal atom, relaxed, undid that and relaxed again, and kept any form that was over 0.04 eV lower with no O–O or metal–metal bond. A wider search can still find lower ones. A sputtered or ALD film isn't made so, and its structure may differ.", "known_errors": "An initial-state shift can have the wrong sign beside a defect: in our first 450 or so defects, r²SCAN's hole added 0.4 to 1.0 eV at a hydroxyl, and took 0.3 to 1.0 eV from a metal with trapped electrons, 0.2 ± 0.1 from a hydride's metal and 0.1 ± 0.2 from an O beside a vacancy. Beside a charged defect that was alone, with no free carriers, the shifts would be roughly 0.2 eV higher for each positive charge and lower for each negative one, which can be 100% of them, and that isn't added. The few drawn atoms leave the zero of the shifts with a hole unsure by about 0.04 eV, or 8% of a shift of 0.5 eV. In five defects' cells, a cutoff of 600 eV or four k-points moved r²SCAN's shifts by at most 0.01 eV, or 2% of their mean size. Between gases, such shifts were within about 5% of those of PySCF with all electrons, though each metal had only two or three gases. No larger cell was tried, and no second code has repeated a film.", "lab_check": "Against hydroxyls' measured O 1s shifts in eight crystalline hydroxides and oxyhydroxides, r²SCAN's were 14% (0.16 eV) off on average, mostly too small, which passes our bar of 25%. LAK's and HSE06's were 12% off. In amorphous InGaZnO₄, ZnGa₂O₄ and ZnAl₂O₄, seven separations of O 1s from a metal's line, less the same in that metal's own oxide, were 92% (0.23 eV) off in r²SCAN, which misses that bar, though the sources themselves scatter by 0.1 to 0.3 eV. The shifts of metal–metal bonds in GaSe and InSe had the right sign and were 33% too small, but are too few for a test. No shift at a vacancy or a hydride was checked.", "series": "XPS shifts: added H atoms in amorphous Ga–Zn oxide (Ga:Zn = 1:1)", "cell": {"name": "cell 8, site 152", "atoms_with_no_defect": "Ga36 Zn36 O90", "side_Å": 12.65, "film's_density_g/cm³": 5.17}, "charge": "−1", "hydrogen_is": "H on metal", "atoms_within_4_Å_of_the_defect_or_described_below,_by_their_numbers_in_this_cell,_xyz_in_Å": "H 162: 0.00 0.00 0.00; Zn 66: 0.11 -0.65 -1.44; Zn 57: 1.35 -0.44 1.09; O 77: -0.32 -1.62 1.73; O 135: 1.47 1.36 1.89; O 99: -0.08 2.82 -0.12; O 148: 1.50 0.27 -2.39; O 80: 0.23 -2.72 -1.33; O 79: 2.90 -0.95 -0.06; Ga 7: 0.08 2.58 1.64; Ga 35: -0.33 -3.01 0.47; O 152: -1.24 -0.34 -2.81; Zn 59: -2.26 -1.54 1.88; O 73: -1.30 1.73 2.59; Ga 15: 3.05 0.15 -1.49; Ga 12: -1.34 2.95 -1.35; O 115: -2.81 1.84 -1.25; O 117: 2.12 -1.46 2.71; O 139: -3.57 -0.16 1.37; Ga 28: -2.83 0.54 -2.55; Ga 30: -3.01 1.50 1.99; Zn 52: 0.90 1.72 -3.44", "about_this_form": ["This form came from a search for H on metal, which usually isn't the lowest at this charge: in r²SCAN a hydroxyl beside a metal–metal bond is often lower."], "atoms": [{"line": "O 1s of atom 77", "is": "the most changed O within 4 Å", "neighbours_(and_how_many_O_each_metal_has)": "Ga at 1.88 Å (4 O), Zn at 1.95 Å (4 O), Zn at 2.08 Å (4 O), Zn at 2.14 Å (4 O)", "from_the_defect_Å": 2.4, "in_the_perfect_film": "Ga at 1.90 Å (4 O), Zn at 2.01 Å (4 O), Zn at 2.06 Å (4 O), Zn at 2.12 Å (4 O)", "moved_from_there_Å": 1.18, "initial-state_shift_in_r²SCAN_eV": -0.36, "of_which_the_change_from_the_perfect_film_eV": -0.75, "shift_with_the_hole_eV": {"r²SCAN": -0.45, "LAK": -0.48, "HSE06": -0.47}}, {"line": "Zn 2p of atom 66", "is": "the nearest metal to an H on metal", "neighbours": "O at 1.92, 1.94 and 2.08 Å; H at 1.59 Å; nearest metal Zn at 2.83 Å", "from_the_defect_Å": 1.59, "in_the_perfect_film": "O at 1.90, 1.94, 2.06 and 2.10 Å; nearest metal Ga at 2.81 Å", "moved_from_there_Å": 0.26, "initial-state_shift_in_r²SCAN_eV": 0.2, "of_which_the_change_from_the_perfect_film_eV": 0.1, "shift_with_the_hole_eV": {"r²SCAN": -0.14, "LAK": -0.18, "HSE06": -0.18}}], "other_atoms_within_4_Å": {"columns": "the atom (and its neighbours), its distance from the defect in Å, its initial-state shift in r²SCAN, and the change in that from the perfect film, in eV", "rows": ["Zn 57 (4 O and 1 H, was 4 O) 1.79 -0.14 0.09", "O 135 (Ga2Zn) 2.75 -0.14 -0.07", "O 99 (Ga2) 2.82 -0.81 0.02", "O 148 (GaZn2) 2.83 -0.73 -0.17", "O 80 (Ga2Zn2) 3.04 0.58 0.10", "O 79 (GaZn2) 3.05 -0.63 -0.17", "Ga 7 (4 O) 3.06 -0.45 0.05", "Ga 35 (4 O) 3.07 0.14 0.01", "O 152 (Ga2Zn) 3.09 -0.10 0.01", "Zn 59 (4 O) 3.32 0.19 -0.26", "O 73 (Ga2Zn) 3.38 0.12 -0.08", "Ga 15 (4 O) 3.40 -0.40 -0.08", "Ga 12 (4 O) 3.51 -0.20 0.08", "O 115 (Ga3) 3.59 0.27 0.12", "O 117 (GaZn3) 3.74 -0.27 -0.18", "O 139 (Ga2Zn) 3.83 0.34 0.07", "Ga 28 (4 O) 3.85 -0.39 0.09", "Ga 30 (4 O) 3.91 0.27 0.05", "Zn 52 (4 O) 3.95 -0.14 0.06"]}, "initial-state_shifts_in_r²SCAN_of_the_cell's_90_O": {"mean_change_from_the_perfect_film_of_the_11_within_4_Å_eV": -0.1, "greatest_eV": {"here": 1.06, "at_the_same_sites_in_the_perfect_film": 1.09}, "number_over_+0.8_eV": {"here": 2, "at_the_same_sites_in_the_perfect_film": 2}}, "rough_addition_to_the_shifts_beside_the_defect_if_it_were_alone,_with_no_background_or_free_carriers,_as_a_point_charge_in_the_film's_calculated_static_permittivity_eV": -0.24, "mean_seconds_for_one_hole_on_16_vCPUs,_with_the_last_two_starting_from_r²SCAN's_orbitals": {"the start in PBEsol": 320, "r²SCAN": 424, "LAK": 459, "HSE06": 3086}, "run_times": ["r²SCAN ground state, with core levels and field gradients, in VASP, 2 runs (162 to 163 atoms): 365 to 551 s each on 16 vCPUs (AMD EPYC, Intel Xeon).", "single points with a core hole in r²SCAN, then LAK, then HSE06, in VASP, 2 runs (163 atoms): 4,173 to 4,409 s each on 16 vCPUs (AMD EPYC, Intel Xeon).", "LAK ground state, with core levels and field gradients, in VASP (163 atoms): 617 s on 16 vCPUs (AMD EPYC).", "HSE06 ground state, with core levels and field gradients, in VASP (163 atoms): 2,814 s on 16 vCPUs (Intel Xeon)."]}